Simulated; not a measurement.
{"formula": "Rb2K4AuO", "space_group": "P1", "property": "relaxed structure and formation energy", "method": {"name": "r²SCAN", "program": "our DFT code", "known_error": "On alloys and other crystals with few anions or none in our tests, it missed measured formation enthalpies by 0.05 eV per atom and volumes by 1.5% on average. Its competing phases and elements may have used any of our builds. Put on one zero, their energies agreed within 0.13 meV per atom in nine of ten, but about one magnetic run in fifty ended in another state."}, "notes": ["A learned potential took the relaxation's first steps, and DFT finished it. No distortion of lower symmetry was looked for, except any that an order of spins or orbitals brings, so the crystal may be unstable against one.", "The values with spin–orbit coupling rest on a further run, with no atom moved. All the others leave it out. In our tests on six compounds, our DFT code and VASP differed by 0.01 eV per atom on average in the coupling's effect on the formation energy.", "The hull is built from a list of measured and predicted phases of these elements, in the same method. Most of those were relaxed by a learned potential and then loosely by DFT, which in a few left the potential's cell as it was.", "In our tests the cohesive energies of 22 transition metals missed by 0.4 eV per atom on average, and a compound carries its elements' errors in proportion.", "The states at the Fermi level are averaged over about 0.1 eV.", "A label such as Rb1 counts that element's sites, in the structure's order.", "The formation energy is relative to bcc Rb, bcc K, fcc Au and O₂ molecules.", "Our list of phases has no other structure of this formula, so none was compared."], "values": {"formation_energy_eV_per_atom": -0.497, "energy_above_hull_meV_per_atom": 31, "cohesive_energy_eV_per_atom": 1.89, "band_gap_eV": 0.0, "states_at_fermi_level_per_eV_per_atom": 0.4, "unenhanced_sommerfeld_coefficient_mJ_per_K2_per_mol_of_atoms": 0.94, "density_g_per_cm3": 2.35, "volume_Å3_per_atom": 47.68, "magnetic_order": "none", "formation_energy_with_spin_orbit_eV_per_atom": -0.485, "band_gap_with_spin_orbit_eV": 0.0, "states_at_fermi_level_with_spin_orbit_per_eV_per_atom": 0.41, "dimensions_of_bonding": 3, "is_polar": true, "nearest_neighbours_Å": {"K–O": 2.59, "Rb–O": 2.75, "K–Au": 3.34}, "neighbours": {"Rb1 and Rb2": "1 O at 2.75 to 2.81 Å and 1 Au at 3.59 to 3.64 Å (O–Rb–Au 94 to 95°)", "K1, K2, K3 and K4": "1 O at 2.59 to 2.62 Å and 1 Au at 3.34 to 3.42 Å (O–K–Au 102 to 135°)", "Au": "4 K (2 at 3.34, 1 at 3.39 and 1 at 3.42 Å) and 2 Rb at 3.59 and 3.64 Å", "O": "4 K (1 at 2.59, 2 at 2.60 and 1 at 2.62 Å) and 2 Rb at 2.75 and 2.81 Å [OK₄Rb₂ octahedron]"}, "shortest_distances_of_other_pairs_Å": {"Rb–K": 3.7, "K–K": 3.7, "Rb–Rb": 3.92}, "lowest_mixture_of_other_formulas": [{"formula": "K2O", "space_group": "Fm-3m", "share_of_atoms": 0.375, "formation_energy_eV_per_atom": -1.167, "structure_is_from": "the Materials Project"}, {"formula": "K5Au3", "space_group": "P4/ncc", "share_of_atoms": 0.333, "formation_energy_eV_per_atom": -0.272, "structure_is_from": "Alexandria"}, {"formula": "Rb", "share_of_atoms": 0.25}, {"formula": "K", "share_of_atoms": 0.042}], "energy_above_that_mixture_meV_per_atom": 31}, "structure": {"cell": {"a": 7.794, "b": 7.95, "c": 8.254, "alpha": 58.7, "beta": 62.47, "gamma": 83.94}, "sites": [["Rb", "1a", 0, 0, 0], ["Rb", "1a", 0.1376, 0.57, 0.5468], ["K", "1a", -0.0078, 0.4008, 0.1134], ["K", "1a", 0.5132, 0.1013, 0.3415], ["K", "1a", 0.6473, 0.6368, 0.8894], ["K", "1a", 0.6644, 0.2404, 0.7759], ["Au", "1a", 0.0182, 0.025, 0.5458], ["O", "1a", 0.8142, 0.3228, 0.9556]], "relaxed_in": "r²SCAN", "before_relaxation": {"source": "a calculated one from the Alexandria database", "space_group": "P1", "cell": {"a": 7.766, "b": 8.089, "c": 8.094, "alpha": 60.35, "beta": 63.26, "gamma": 87.18}, "sites": [["Rb", "1a", 0, 0, 0], ["Rb", "1a", 0.1545, 0.5571, 0.5146], ["K", "1a", 0.0053, 0.4228, 0.0822], ["K", "1a", 0.5184, 0.0998, 0.339], ["K", "1a", 0.654, 0.6192, 0.8597], ["K", "1a", 0.6579, 0.2059, 0.7755], ["Au", "1a", 0.0236, 0.0235, 0.5018], ["O", "1a", 0.8206, 0.3166, 0.9368]]}}, "notes_on_the_results": {"notes": ["No moments survive from a start with parallel spins."]}, "run_times": {"relaxation_and_ground_state": ["The learned potential PET-MAD, first guess at the structure, which DFT may not use (8 atoms): 13 s on 4 vCPUs (Intel Xeon).", "Our DFT code, r²SCAN single point, 2 runs (8 atoms): 14 s (100 k-points, light settings) and 84 s (3×3×3 k-mesh, spin-polarised) on 4 vCPUs (AMD EPYC).", "Our DFT code, r²SCAN single point (8 atoms, 100 k-points, spin-polarised, light settings): 1.8 min on 16 vCPUs (Intel Xeon).", "Our DFT code, r²SCAN relaxation, 2 runs (8 atoms): 25 s (120 k-points, 9 steps) and 91 s (288 k-points, 5 steps) on 16 vCPUs.", "Our DFT code, r²SCAN single point with band energies (8 atoms, 5×5×5 k-mesh, bands at 373 k-points): 25 s on 16 vCPUs (Intel Xeon).", "Our DFT code, r²SCAN single point with density of states (8 atoms, 4×4×4 k-mesh, 8×8×8 k-mesh for the density of states): 22 s on 16 vCPUs (Intel Xeon).", "Our DFT code, r²SCAN+SOC single point with density of states (8 atoms, 4×4×4 k-mesh, 8×8×8 k-mesh for the density of states): 50 s on 16 vCPUs (Intel Xeon).", "Together these used 92 vCPU-minutes."]}}